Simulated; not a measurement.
{"formula": "Cs2O2", "space_group": "Immm", "property": "refractive index and optical absorption", "method": {"name": "r²SCAN+rVV10 by independent particles, moved to HSE06's gap, without excitons, local fields, phonons or spin–orbit coupling", "program": "dft", "known_error": "In our tests on 54 crystals with direct gaps over 1.2 eV, it missed the refractive index measured below the gap by 3% on average, while Abbe numbers were about a quarter too high, and absorption near the edge was often only half the measured."}, "notes": ["The onsets share the error of HSE06's gap. In our tests on 150 semiconductors to which it gave 1 to 4 eV, HSE06 missed the measured gap by 0.3 eV on average, and was up to about 1 eV too narrow in ionic ones.", "Coordinates of k are in the reciprocal axes of the conventional cell.", "The remaining notes are on the crystal's structure and ground state.", "The gap in r²SCAN+rVV10 is typically 20 to 30% too narrow, by our tests."], "structure": {"cell": {"a": 4.258, "b": 6.384, "c": 7.483}, "sites": [["Cs", "4i", 0, 0, 0.2517], ["O", "4g", 0, 0.383, 0]], "relaxed_in": "r²SCAN+rVV10", "starting_structure": "a measured one from the Crystallography Open Database"}, "values": {"refractive_index_at_long_wavelengths": 1.75, "electronic_permittivity": 3.05, "refractive_index_at_589_nm": 1.78, "refractive_index_at_589_nm_by_polarisation": {"along a": 1.76, "along b": 1.83, "along c": 1.75}, "birefringence_at_long_wavelengths": 0.079, "birefringence_at_589_nm": 0.083, "abbe_number": 27, "onset_of_direct_absorption_at_1_per_μm_eV": 3.69, "onset_above_band_gap_eV": 0.46, "onset_of_direct_absorption_at_10_per_μm_eV": 4.38, "direct_absorption_at_589_nm_per_μm": 0, "efficiency_of_an_ideal_solar_cell_0.5_μm_thick_by_direct_absorption_percent": 1.2}, "ground_state": {"method": "r²SCAN+rVV10", "program": "dft", "energy_above_hull_meV_per_atom": 0, "magnetic_order": "none"}, "notes_on_the_results": {"notes": ["Every transition is moved up by 1.13 eV, which makes the least direct gap 3.28 eV, as in HSE06. The band gap in HSE06 is 3.22 eV, and without phonons nothing is absorbed between the two.", "The transition across r²SCAN+rVV10's least direct gap, at a point near k = (0, 0.13, 0), is weak: its Kane energy 2|p|²/m is 0.14 eV, as a mean over polarisations (0.00 along a, 0.00 along b and 0.43 along c). No transition at that point up to 3.0 eV higher has a mean Kane energy of 1 eV.", "Direct absorption that is under 1 per μm, but can still matter in a thick piece, begins at the least direct gap of 3.28 eV.", "Some polarisation reaches 1 per μm at 3.31 eV, and at 3.93 eV all of them do, a spread of 0.62 eV. By axis, it is first reached at 3.89 eV along a, 3.93 eV along b and 3.31 eV along c.", "Up to 10 eV, the mean ε₂, smoothed, has peaks of 1.5 at 4.8 eV, 1.1 at 5.9 eV, 3.1 at 7.8 eV and 1.7 at 8.7 eV."]}, "run_times": {"this_property": ["HSE06 single point with band energies (4 atoms, 108 k-points, bands at 4 k-points): 7 s on 16 vCPUs (AMD EPYC).", "r²SCAN+rVV10 single point with independent-particle optics, 2 runs (4 atoms, 192 k-points): 8 s (1 k-point for the optics, 8 empty bands) and 26 s (20 empty bands) on 4 vCPUs (AMD EPYC).", "Together these used 4.1 vCPU-minutes."]}}